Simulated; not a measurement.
{"formula": "Li3VS4", "space_group": "P-43m", "property": "electric field gradients and quadrupole couplings", "method": {"name": "r²SCAN+rVV10", "program": "dft", "known_error": "In our tests on 74 crystals, 83 quadrupole couplings of various elements lay typically 10% from the measured ones, and within 25% four times in five, though small ones can be far off."}, "notes": ["The gradients are for atoms at rest. Vzz is the tensor's principal value of largest size. A coupling is the size of eQVzz/h, for the isotope's tabulated quadrupole moment Q (Stone, IAEA, INDC(NDS)-0833, 2021).", "The remaining notes are on the crystal's structure and ground state.", "The gap in r²SCAN+rVV10 is typically 20 to 30% too narrow, by our tests."], "values": {"sites": {"Li": {"Vzz_1e21_V_per_m2": -0.057, "asymmetry": 0.0, "Vzz_axis": "along ⟨100⟩", "isotope": "7Li", "quadrupole_coupling_size_MHz": 0.056, "highest_NQR_line_MHz": 0.028}, "V": {"Vzz_1e21_V_per_m2": 0.0}, "S": {"Vzz_1e21_V_per_m2": 1.11, "asymmetry": 0.0, "isotope": "33S", "quadrupole_coupling_size_MHz": 1.87, "highest_NQR_line_MHz": 0.935}}}, "structure": {"cell": {"a": 5.87}, "sites": [["Li", "3c", 0, 0.5, 0.5], ["V", "1b", 0.5, 0.5, 0.5], ["S", "4e", 0.2888, 0.2888, 0.2888]], "relaxed_in": "r²SCAN+rVV10", "starting_structure": "a calculated one from the Materials Project"}, "ground_state": {"method": "r²SCAN+rVV10", "program": "dft", "energy_above_hull_meV_per_atom": 33, "magnetic_order": "none"}, "notes_on_the_results": {"notes": ["Among the atoms of Li, Vzz lies along 3 different directions.", "The remaining notes are on the crystal's structure and ground state.", "Another structure of this formula, one from the Materials Project in space group Pmn2_1, lies 8 meV per atom below the crystal."]}, "run_times": {"this_property": ["r²SCAN+rVV10 single point with electric field gradients (8 atoms, 256 k-points): 18 s on 4 vCPUs (Intel Xeon)."]}}